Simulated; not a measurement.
{"formula": "Ba3Au2Zn3", "space_group": "Cmcm", "property": "electric field gradients and quadrupole couplings", "method": {"name": "r²SCAN", "program": "dft", "known_error": "These runs use's own PAW data, which differ from the ground state's."}, "notes": ["The gradients are for atoms at rest. Vzz is the tensor's principal value of largest size. A coupling is the size of eQVzz/h, for the isotope's tabulated quadrupole moment Q (Stone, IAEA, INDC(NDS)-0833, 2021). A site's number counts its element's sites in the structure's order.", "Spin–orbit coupling is left out, which can move the gradients at and beside Au. In our tests it moved some heavy elements' by next to nothing, and Bi's in Bi₂Se₃ by over half."], "caution": "Some of these results are doubtful; see the notes after them.", "values": {"sites": {"Ba1": {"Vzz_1e21_V_per_m2": -5.94, "asymmetry": 0.77, "isotope": "137Ba", "quadrupole_coupling_size_MHz": 33.9, "highest_NQR_line_MHz": 18.6}, "Ba2": {"Vzz_1e21_V_per_m2": -6.49, "asymmetry": 0.04, "isotope": "137Ba", "quadrupole_coupling_size_MHz": 37.1, "highest_NQR_line_MHz": 18.5}, "Au": {"Vzz_1e21_V_per_m2": 26.9, "asymmetry": 0.03, "Vzz_axis": "at 86° to its shortest bond (to Zn)", "isotope": "197Au", "quadrupole_coupling_size_MHz": 356, "highest_NQR_line_MHz": 178}, "Zn1": {"Vzz_1e21_V_per_m2": -5.11, "asymmetry": 0.68, "isotope": "67Zn", "quadrupole_coupling_size_MHz": 15.1, "highest_NQR_line_MHz": 4.21}, "Zn2": {"Vzz_1e21_V_per_m2": 6.7, "asymmetry": 0.24, "isotope": "67Zn", "quadrupole_coupling_size_MHz": 19.8, "highest_NQR_line_MHz": 5.86}}}, "structure": {"cell": {"a": 4.604, "b": 12.019, "c": 17.307}, "sites": [["Ba", "4c", 0, 0.0706, 0.25], ["Ba", "8f", 0, 0.3583, 0.0914], ["Au", "8f", 0, 0.351, 0.6157], ["Zn", "4c", 0, 0.7734, 0.25], ["Zn", "8f", 0, 0.0754, 0.0539]], "relaxed_in": "r²SCAN", "starting_structure": "a calculated one from the Alexandria database"}, "ground_state": {"method": "r²SCAN", "program": "dft", "energy_above_hull_meV_per_atom": 36, "magnetic_order": "none"}, "notes_on_the_results": {"notes": ["Among the atoms of Au, Vzz lies along 2 different directions.", "By Löwdin's projections in the DFT code, Au's d orbitals hold 9.73 electrons, and dxy + dx²−y² − (dxz + dyz)/2 − dz² is −0.01, with z along the axis of Vzz. These counts move charge from anions to cations, so they compare only between sites with like neighbours, and to about 0.03 electron. A positive imbalance makes Vzz more positive, but uneven p orbitals, which aren't counted, often outweigh it.", "The gradient at Au is less sure than the known error says. Those of linear gold(I) were 11 to 38% too small, and those of square-planar gold(III) up to 1.9 mm/s off, most of all where the measured one is near zero.", "At Ba1, Ba2, Zn1 and Zn2, a coarser mesh of k-points may change the gradient by up to a quarter, or by 0.04 × 10²¹ V/m² where it is small."]}, "run_times": {"this_property": ["r²SCAN single point with electric field gradients (16 atoms, 480 k-points): 2.8 min on 4 vCPUs (Intel Xeon).", "r²SCAN single point with electric field gradients on a coarser k-mesh as a check (16 atoms, 192 k-points): 1.8 min on 4 vCPUs (Intel Xeon).", "r²SCAN single point (16 atoms, 192 k-points): 31 s on 16 vCPUs (AMD EPYC).", "Together these used 26 vCPU-minutes."]}}